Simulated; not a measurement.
{"formula": "Ni4Al", "space_group": "I4/m", "property": "relaxed structure and formation energy", "method": {"name": "r²SCAN", "program": "dft", "known_error": "On magnetic metals in our tests, it missed measured formation enthalpies by 0.08 eV per atom and volumes by 2% on average. Its competing phases and elements may have used one too. Put on one zero, their energies agreed within 0.13 meV per atom in nine of ten, but about one magnetic run in fifty ended in another state."}, "notes": ["A learned potential took the relaxation's first steps, and DFT finished it. No distortion of lower symmetry was looked for, except any that an order of spins or orbitals brings, so the crystal may be unstable against one.", "The hull is built from a list of measured and predicted phases of these elements, in the same method. Most of those were relaxed by a learned potential and then loosely by DFT, which in a few left the potential's cell as it was.", "In our tests the cohesive energies of 22 transition metals missed by 0.4 eV per atom on average, and a compound carries its elements' errors in proportion.", "The states at the Fermi level are averaged over about 0.1 eV.", "The formation energy is relative to ferromagnetic fcc Ni and fcc Al.", "Our list of phases has no other structure of this formula, so none was compared."], "caution": "Some of these results are doubtful; see the notes after them.", "values": {"formation_energy_eV_per_atom": -0.29, "energy_above_hull_meV_per_atom": 49, "cohesive_energy_eV_per_atom": 4.73, "band_gap_eV": 0.0, "states_at_fermi_level_per_eV_per_atom": 0.87, "unenhanced_sommerfeld_coefficient_mJ_per_K2_per_mol_of_atoms": 2.05, "density_g_per_cm3": 7.96, "volume_Å3_per_atom": 10.92, "magnetic_order": "ferromagnetic", "kind_of_order_is_decided_in_this_method": true, "net_moment_μB_per_formula_unit": 1.53, "dimensions_of_bonding": 3, "is_polar": false, "nearest_neighbours_Å": {"Ni–Ni": 2.45, "Ni–Al": 2.47}, "neighbours": {"Ni": "9 Ni (1 at 2.45, 4 at 2.48 and 4 at 2.50 Å) and 3 Al (1 at 2.47 and 2 at 2.51 Å) [cuboctahedron]", "Al": "12 Ni (4 at 2.47 and 8 at 2.51 Å) [cuboctahedron]"}, "shortest_distances_of_other_pairs_Å": {"Al–Al": 3.55}, "lowest_mixture_of_other_formulas": [{"formula": "Ni3Al", "space_group": "Pm-3m", "share_of_atoms": 0.8, "formation_energy_eV_per_atom": -0.424, "structure_is_from": "the Materials Project"}, {"formula": "Ni", "share_of_atoms": 0.2}], "energy_above_that_mixture_meV_per_atom": 49}, "structure": {"cell": {"a": 5.55, "c": 3.546}, "sites": [["Ni", "8h", 0.197, 0.3998, 0], ["Al", "2a", 0, 0, 0]], "relaxed_in": "r²SCAN", "before_relaxation": {"source": "a calculated one from the Alexandria database", "space_group": "I4/m", "cell": {"a": 5.6, "c": 3.587}, "sites": [["Ni", "8h", 0.1975, 0.4015, 0], ["Al", "2a", 0, 0, 0]]}}, "notes_on_the_results": {"notes": ["The relaxed crystal is itself among the listed phases, one from Alexandria.", "DFT often gives a metal weak moments that the real one lacks, so this one's may not be real."]}, "run_times": {"relaxation_and_ground_state": ["The learned potential PET-OMat, first guess at the structure, which DFT may not use (5 atoms): 8 s on 4 vCPUs (AMD EPYC).", "r²SCAN single point, 6 runs: from 7 s (5 atoms, 160 k-points, spin-polarised) to 25 s (5 atoms, 2,048 k-points, spin-polarised) on 4 vCPUs (AMD EPYC), summing to 79 s.", "r²SCAN single point, 5 runs (spin-polarised): from 7 s (10 atoms, 432 k-points, light settings) to 16 s (10 atoms, 1,024 k-points) on 16 vCPUs (AMD EPYC), summing to 55 s.", "r²SCAN relaxation, 2 runs (spin-polarised, 5 steps): 6 s (5 atoms, 768 k-points) and 28 s (10 atoms, 384 k-points) on 16 vCPUs (AMD EPYC).", "r²SCAN single point, 2 runs (5 atoms, 864 k-points, spin-polarised, light settings): 2.8 to 2.9 min each on 4 vCPUs (AMD EPYC).", "r²SCAN single point (10 atoms, 432 k-points, spin-polarised, light settings): 35 s on 16 vCPUs (AMD EPYC).", "r²SCAN single point with band energies (5 atoms, 2,048 k-points, bands at 537 k-points, spin-polarised): 16 s on 16 vCPUs (AMD EPYC).", "Together these used 66 vCPU-minutes."]}}